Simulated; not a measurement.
{"formula": "Cu3Ag", "space_group": "C2/m", "property": "Bader charges", "method": {"name": "r²SCAN, with Bader's analysis of the density", "program": "our DFT code", "known_error": "In our tests on over 100 crystals, our DFT code's and VASP's mean charges of an element differed by 0.01 e in the median, and by about 0.3 e at most, in perchlorates, where our DFT code's match a calculation with all the electrons."}, "notes": ["A Bader charge is not an oxidation state: in a salt it's usually smaller, and in an alloy it also counts how the atoms share the space.", "Our own script averages the atoms' charges, and gives any maximum of the density on a bond between two like atoms of a non-metal or metalloid to those atoms.", "Electrons between the atoms, as in an electride, count as an atom's unless the density has a maximum there."], "caution": "The crystal's structure or ground state is in some doubt; see the notes after the results.", "structure": {"cell": {"a": 9.142, "b": 5.298, "c": 4.538, "beta": 109.49}, "sites": [["Cu", "4i", 0.1198, 0, 0.238], ["Cu", "8j", 0.1237, 0.2398, 0.7546], ["Ag", "4i", 0.3709, 0, 0.7337]], "relaxed_in": "r²SCAN", "starting_structure": "a calculated one from the Open Quantum Materials Database"}, "values": {"mean_charges_e": {"Cu": 0.05, "Ag": -0.16}, "mean_basin_volumes_Å3": {"Cu": 12.0, "Ag": 15.7}}, "ground_state": {"method": "r²SCAN", "program": "our DFT code", "energy_above_hull_meV_per_atom": 95, "magnetic_order": "none"}, "notes_on_the_results": {"notes": ["The remaining notes are on the crystal's structure and ground state.", "Another structure of this formula, one from OQMD in space group P4/nmm, lies 37 meV per atom below the crystal."]}, "run_times": {"this_property": ["Our DFT code, r²SCAN single point with Bader charges (8 atoms, 900 k-points): 19 s on 16 vCPUs (Intel Xeon)."]}}